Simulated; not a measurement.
{"formula": "C6H2O2Cl4·3H2O", "space_group": "P-1", "property": "refractive index and optical absorption", "method": {"name": "r²SCAN+rVV10 by independent particles, moved to HSE06's gap, without excitons, local fields, phonons or spin–orbit coupling", "program": "dft", "known_error": "In our tests on three crystals of molecules or rare-gas atoms the refractive index was 6 to 9% too high, partly because their relaxed cells are denser than the measured ones."}, "notes": ["Local fields, which are strong in a molecule or a molecular ion, would lower the index most along its bonds, and can halve the birefringence, though they hardly changed a carbonate's.", "The onsets rest on HSE06's gap, which is too narrow in such crystals, and leave out excitons, which lower a real edge and so take back much of that error, or reverse it. In our two tests, that gap lay 0.3 and 0.4 eV above the measured edge of absorption.", "The remaining notes are on the crystal's structure and ground state.", "In a crystal of molecules, the gap in r²SCAN+rVV10 was typically 35 to 45% narrower than by G₀W₀ in our tests."], "values": {"refractive_index_at_long_wavelengths": 1.77, "electronic_permittivity": 3.14, "refractive_index_at_589_nm": 1.82, "refractive_index_at_589_nm_by_polarisation": {"along a": 1.56, "nearly perpendicular to the ab plane": 1.92, "at 5° from b": 1.95}, "birefringence_at_long_wavelengths": 0.345, "birefringence_at_589_nm": 0.387, "abbe_number": 25, "onset_of_direct_absorption_at_1_per_μm_eV": 4.47, "onset_above_band_gap_eV": 0.38, "onset_of_direct_absorption_at_10_per_μm_eV": 4.6, "direct_absorption_at_589_nm_per_μm": 0, "efficiency_of_an_ideal_solar_cell_0.5_μm_thick_by_direct_absorption_percent": 0.0}, "structure": {"cell": {"a": 6.543, "b": 9.425, "c": 9.42, "alpha": 108.59, "beta": 110.34, "gamma": 91.13}, "sites": [["C", "2i", 0.1547, 0.3014, 0.3404], ["C", "2i", 0.1671, 0.4507, 0.3414], ["C", "2i", 0.23, 0.276, 0.4867], ["C", "2i", 0.2492, 0.57, 0.4891], ["C", "2i", 0.3108, 0.3953, 0.6345], ["C", "2i", 0.3197, 0.5435, 0.6352], ["H", "2i", -0.02, 0.1047, 0.1906], ["H", "2i", 0.0459, 0.3875, 0.1046], ["H", "2i", 0.0878, 0.6646, 0.1543], ["H", "2i", 0.1408, 0.1383, 0.8939], ["H", "2i", 0.1809, 0.7924, 0.1089], ["H", "2i", 0.3342, 0.0543, 0.854], ["H", "2i", 0.3155, 0.9968, 0.0647], ["H", "2i", 0.391, 0.0227, 0.2466], ["O", "2i", 0.0472, 0.726, 0.0859], ["O", "2i", 0.0779, 0.1901, 0.1956], ["O", "2i", 0.1001, 0.4806, 0.2042], ["O", "2i", 0.2107, 0.0465, 0.8885], ["O", "2i", 0.3841, 0.9493, 0.1457], ["Cl", "2i", 0.2231, 0.0913, 0.4799], ["Cl", "2i", 0.2575, 0.7515, 0.4858], ["Cl", "2i", 0.4005, 0.3602, 0.8121], ["Cl", "2i", 0.4194, 0.6928, 0.8148]], "relaxed_in": "r²SCAN+rVV10", "starting_structure": "a measured one from the Crystallography Open Database"}, "ground_state": {"method": "r²SCAN+rVV10", "program": "dft", "energy_above_hull_meV_per_atom": 156, "magnetic_order": "none"}, "notes_on_the_results": {"notes": ["Every transition is moved up by 0.93 eV, which makes the least direct gap 4.09 eV, as in HSE06. That is also its band gap.", "The transition across r²SCAN+rVV10's least direct gap, at Γ, is forbidden or nearly so: its Kane energy 2|p|²/m is under 0.01 eV. The first transition at that point whose mean Kane energy is 1 eV or more lies 0.97 eV higher.", "Direct absorption that is under 1 per μm, but can still matter in a thick piece, begins at the least direct gap of 4.09 eV.", "Some polarisation reaches 1 per μm at 4.37 eV, and at 4.82 eV all of them do, a spread of 0.45 eV. The first polarisation lies nearly perpendicular to the ab plane and the last at 15° from a, 84° apart.", "Up to 11 eV, the mean ε₂, smoothed by 0.1 eV, has peaks of 5.4 at 5.4 eV and 1.4 at 8.2 eV."]}, "run_times": {"this_property": ["HSE06 single point with band energies (46 atoms, 12 k-points, bands at 6 k-points): 47 s on 16 vCPUs (Intel Xeon).", "r²SCAN+rVV10 single point with independent-particle optics (46 atoms, 45 k-points, 209 bands, k·p interpolation between the k-points): 34 s on 16 vCPUs (AMD EPYC).", "r²SCAN+rVV10 single point with independent-particle optics (46 atoms, 45 k-points, 1 k-point for the optics, 67 empty bands): 47 s on 16 vCPUs (Intel Xeon).", "Together these used 34 vCPU-minutes."]}}